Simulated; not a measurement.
{"formula": "SrZn2Al5", "space_group": "Immm", "property": "plasma frequency and Fermi velocity", "method": {"name": "r²SCAN", "program": "The DFT code and BoltzTraP2 26.3.1", "known_error": "In our tests on 28 metals, its plasma frequencies missed the measured ones by 13% in the median and were mostly too high, most of all in the magnets Fe and FeSn, at 1.7 and 2.6 times the measured."}, "notes": ["BoltzTraP2 interpolated the bands from 5503 irreducible k-points. The sums over the Fermi surface are at 300 K, without spin–orbit coupling. The plasma frequency is Drude's, unscreened. All electrons are taken to have one mean free path λ, which isn't calculated. Correlations that make electrons heavier are left out."], "structure": {"cell": {"a": 4.171, "b": 7.317, "c": 10.003}, "sites": [["Sr", "2a", 0, 0, 0], ["Zn", "4j", 0.5, 0, 0.247], ["Al", "2d", 0.5, 0, 0.5], ["Al", "8l", 0, 0.1833, 0.3578]], "relaxed_in": "r²SCAN", "starting_structure": "a calculated one from the Alexandria database"}, "values": {"plasma_frequency_eV": 4.35, "rms_fermi_velocity_1e5_m_per_s": 7.92, "resistivity_times_mean_free_path_1e-16_ohm_m2": 22.2, "lowest_plasma_frequency_eV": 3.05, "highest_plasma_frequency_eV": 5.76, "resistivity_times_mean_free_path_along_best_axis_1e-16_ohm_m2": 13.2, "resistivity_times_mean_free_path_along_worst_axis_1e-16_ohm_m2": 37.8}, "ground_state": {"method": "r²SCAN", "program": "dft", "energy_above_hull_meV_per_atom": 41, "magnetic_order": "none"}, "notes_on_the_results": {"notes": ["The plasma frequency is 5.76 eV along a, 3.77 along c and 3.05 along b, with a root mean square of 4.35. On their own k-mesh, these sums have 0.22 states per eV and atom at the Fermi level.", "The resistivity times λ is 13.2 × 10⁻¹⁶ Ω m² along a, 30.2 along c and 37.8 along b, with a harmonic mean of 22.2."]}, "run_times": {"this_property": ["r²SCAN single point with band energies (8 atoms, 288 k-points, bands at 98 k-points): 17 s on 4 vCPUs (AMD EPYC).", "r²SCAN single point with band energies, 9 runs (8 atoms, 288 k-points): from 9 s (bands at 244 k-points) to 27 s (bands at 2,751 k-points) on 16 vCPUs (AMD EPYC), summing to 2.2 min.", "BoltzTraP2, band interpolation and Boltzmann transport, 4 runs (8 atoms): from 8 s (5 bands, 98 irreducible k-points) to 23 s (6 bands, 1,976 irreducible k-points) on 4 vCPUs (Intel Xeon), summing to 49 s.", "BoltzTraP2, band interpolation and Boltzmann transport (8 atoms, 6 bands, 5,503 irreducible k-points): 95 s on 32 vCPUs (AMD EPYC).", "Together these used 91 vCPU-minutes."]}}